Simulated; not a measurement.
{"formula": "Mg4Co7P6", "space_group": "Im-3m", "property": "orbital make-up of the electronic states", "method": {"name": "r²SCAN, with Löwdin's projections of the states", "program": "our DFT code", "known_error": "In our tests on 61 crystals, our DFT code and VASP agreed within 0.05 eV on a centre and 1 point on a share nine times in ten, but another choice of orbitals often changes a share by 10 to 60% of itself, and typically moves a centre by 0.1 eV, or by 0.3 for an early metal's d and 0.7 for a metal's p."}, "notes": ["Our DFT code projects the states on free atoms' orbitals, made orthogonal by Löwdin's method, and our own script averages over energy, so counts and shares are approximate.", "A shell's centre is the mean energy of the middle 80% of its filled states, over all its element's atoms, and its marks are the means around their 10% and 90% points. Its count includes its share of the bonds, so a formally empty shell has one too.", "Energies are from the Fermi level, and states are counted down to −12 eV, or −17 for P 3p. A shell may have gaps between its marks, so its centre is a mean and needn't be a level. Weight in a distant band can pull a mark far out, and the centre too.", "Densities of states are of both spins, and are converged to about 5%, except beside narrow peaks and in dips. Those at the Fermi level are averaged over about 0.1 eV, so beside a steep edge they take in its tail.", "The rest of the states lies in shells that aren't named, such as most elements' outer s, or in no orbital, as between the atoms. Most metals' empty p shells aren't projected on, so their neighbours' counts and shares take in part of that weight.", "The remaining notes are on the crystal's structure and ground state.", "r²SCAN puts the magnetic metals Cr, Fe and Co too low in energy beside many of their compounds, so one that has been made can seem unstable, most of all where that element is among its competing phases."], "values": {"filled_shells": {"Co 3d": {"electrons_per_atom": 8.1, "centre_eV": -1.98, "lower_mark_eV": -4.4, "upper_mark_eV": -0.7}, "P 3p": {"electrons_per_atom": 4.0, "centre_eV": -4.9, "lower_mark_eV": -7.6, "upper_mark_eV": -1.8}}, "states_at_the_fermi_level_per_eV_per_atom": 0.32, "mean_states_per_eV_per_atom_in_ranges_from_the_fermi_level": {"−1.5 to 0 eV": 0.89, "−0.3 to 0 eV": 0.42, "0 to 0.3 eV": 0.19, "0 to 1.5 eV": 0.4}, "shares_at_the_fermi_level_percent": {"Co 3d": 67, "P 3p": 16, "the rest": 17}, "states_at_the_fermi_level_per_eV_per_atom_of_its_element": {"Co 3d": 0.53, "P 3p": 0.14}}, "structure": {"cell": {"a": 7.424}, "sites": [["Mg", "8c", 0.25, 0.25, 0.25], ["Co", "2a", 0, 0, 0], ["Co", "12d", 0.25, 0, 0.5], ["P", "12e", 0.3232, 0, 0]], "relaxed_in": "r²SCAN", "starting_structure": "a guess, made by putting other elements into another crystal's structure, and relaxing or resizing it with learned potentials"}, "ground_state": {"method": "r²SCAN", "program": "our DFT code", "energy_above_hull_meV_per_atom": 69, "magnetic_order": "none"}, "notes_on_the_results": {"notes": ["Within 1.5 eV of the Fermi level the density of states, per eV and atom and averaged over about 0.1 eV, is highest (1.98) at −0.80 eV. It stays above half of that from −1.28 to −0.68 eV. Within 1.5 eV of the Fermi level it is lowest (0.11) at +0.30 eV."]}, "run_times": {"this_property": ["Our DFT code, r²SCAN single point with density of states (17 atoms, 7×7×7 k-mesh, 13×13×13 k-mesh for the density of states): 13 s on 16 vCPUs (AMD EPYC)."]}}